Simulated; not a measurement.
{"formula": "Cd2FeIrO6", "space_group": "P2_1/c", "property": "magnetic ground state among collinear orders", "method": {"name": "r²SCAN+U (U = 2.5 eV on Fe)", "program": "The DFT code, and the DFT code for spin–orbit coupling, in r²SCAN's locally collinear form", "known_error": "On oxides and halides with a U in our tests, it told rightly whether a magnet has a net moment or is an antiferromagnet in 158 of 184, missed measured ordered moments by 0.3 μB on average, and gave an order to 10 of 11 that really have none. Its competing phases and elements may have used any of our builds. Put on one zero, their energies agreed within 0.13 meV per atom in nine of ten, but about one magnetic run in fifty ended in another state."}, "notes": ["The moments are spins alone, and a site's is that within a sphere whose radius is about 0.4 of its atom's shortest bond. That holds only a third to three quarters of a 4d or 5d ion's spin.", "A label such as O1 counts that element's sites, in the structure's order.", "The values with spin–orbit coupling rest on a further run, with no atom moved and the spins started along c. All the others leave it out.", "The ground state's two gaps alone don't show whether spin–orbit coupling has inverted the bands.", "The magnetic orders were compared without spin–orbit coupling, which is strong on Ir, and can change which is lowest."], "caution": "Some of these results are doubtful; see the notes after them.", "values": {"magnetic_order": "antiferromagnetic", "kind_of_order_is_decided_in_this_method": true, "net_moment_μB_per_formula_unit": 0.0, "site_moments_μB": {"Fe": [3.93, -3.93], "Ir": [0.74, -0.74], "O1": [0.15, -0.15, 0.13, -0.13, 0.04, -0.04], "O2": [0.23, -0.23, 0.1, -0.1], "O3": [0.14, -0.14, 0.0]}, "with_spin_orbit": {"sizes_of_spin_moments_μB": {"Fe": 3.94, "Ir": 0.64, "O": {"from": 0.02, "to": 0.21}}}, "without_it_on_the_same_k_points": {"sizes_of_spin_moments_μB": {"Fe": 3.94, "Ir": 0.75, "O": {"from": 0.01, "to": 0.23}}}, "list_of_orders": [{"order": "the ground state's order (spins opposed in half of the Fe–Ir pairs at 3.83 Å, none of the Fe–Fe pairs at 5.38 Å, half at 5.42 Å and all at 5.44 Å)", "energy_meV_per_magnetic_atom": -2.1}, {"order": "spins opposed in 1/3 of the Fe–Ir pairs at 3.83 Å, none of the Fe–Fe pairs at 5.38 Å, half at 5.42 Å and all at 5.44 Å", "energy_meV_per_magnetic_atom": -0.8}, {"order": "parallel spins", "energy_meV_per_magnetic_atom": 0}, {"order": "Fe opposed to Ir (spins opposed in all of the Fe–Ir pairs at 3.83 Å, none of the Fe–Fe pairs at 5.38 Å, none at 5.42 Å and none at 5.44 Å)", "energy_meV_per_magnetic_atom": 1.4}]}, "structure": {"cell": {"a": 5.357, "b": 5.431, "c": 9.353, "beta": 124.49}, "sites": [["Cd", "4e", 0.2386, 0.0455, 0.7479], ["Fe", "2a", 0, 0, 0], ["Ir", "2d", 0.5, 0, 0.5], ["O", "4e", 0.1453, 0.2012, 0.4446], ["O", "4e", 0.2605, 0.7074, 0.4488], ["O", "4e", 0.3533, 0.0377, 0.2523]], "relaxed_in": "r²SCAN+U (U = 2.5 eV on Fe)", "starting_structure": "a calculated one from the Alexandria database"}, "ground_state": {"method": "r²SCAN+U", "program": "The DFT code, and the DFT code for spin–orbit coupling, in r²SCAN's locally collinear form", "energy_above_hull_meV_per_atom": 56}, "notes_on_the_results": {"notes": ["By their coarse meshes of k-points, the list's energies can be several meV off.", "Spins are opposed in half of the Fe–Ir pairs at 3.81 Å and in half at 3.85 Å. The pairs that O bridges at over 140° are Fe–O–Ir at 3.81 Å (147°) and 3.85 Å (147°), half opposed.", "This is the lowest state found from 20 collinear starts. The list's distances and energies, per Fe or Ir atom, are from rougher runs with fewer k-points, on the structure relaxed from parallel spins. With the two compared states relaxed and with the full k-points, this state lies 14.1 meV per Fe or Ir atom below parallel spins. The list leaves out further states, from +1.9 up.", "In its magnetic order, a distortion shifts atoms by up to 0.03 Å, which is averaged out in the structure that is given. Before that averaging, Fe has 6 O at 1.98 to 2.06 Å.", "The electrons with a U may settle in several states, and this is the lowest that a search found in this cell.", "The crystal has moments on Ir, which has no U, and in our tests on such compounds so narrow a gap in r²SCAN+U was typically a seventh of HSE06's.", "That build's U acts on slightly different orbitals, and its runs started from the ground state's moments, but not from its filling of the orbitals. The two runs' gaps are 0.21 eV with the coupling and 0.12 eV without it. The gap with the coupling is given as it stands, so its difference from the ground state's own gap includes the change of PAW data.", "With spin–orbit coupling, Ir's spin density can point many ways within each atom, and r²SCAN has no unique form for that. The run with it takes the locally collinear form, which follows the spin's direction at each point. The gap and Ir's spin can depend strongly on that choice, and on the code. The projected form, which is the DFT code's default and takes only the spin along one axis, tends to give narrower gaps, and the multicollinear form wider ones. None is known to be the most accurate.", "The integral of the spin density's size, whatever its direction, is 6.03 μB per formula unit with the coupling and 6.23 without it."]}}